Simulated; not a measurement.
{"formula": "La2Pd6AsP", "space_group": "Pmmn", "property": "relaxed structure and formation energy", "method": {"name": "r²SCAN", "program": "dft", "known_error": "On compounds other than oxides and halides in our tests, it missed measured formation enthalpies by 0.06 eV per atom and volumes by 1.6% on average. Its competing phases and elements may have used any of our builds. Put on one zero, their energies agreed within 0.13 meV per atom in nine of ten, but about one magnetic run in fifty ended in another state."}, "notes": ["A learned potential took the relaxation's first steps, and DFT finished it. No distortion of lower symmetry was looked for, except any that an order of spins or orbitals brings, so the crystal may be unstable against one.", "The hull is built from a list of measured and predicted phases of these elements, in the same method. Most of those were relaxed by a learned potential and then loosely by DFT, which in a few left the potential's cell as it was.", "In our tests the cohesive energies of 22 transition metals missed by 0.4 eV per atom on average, and a compound carries its elements' errors in proportion.", "The states at the Fermi level are averaged over about 0.1 eV.", "A label such as Pd1 counts that element's sites, in the structure's order.", "Our list of phases has no other structure of this formula, so none was compared."], "values": {"formation_energy_eV_per_atom": -0.887, "energy_above_hull_meV_per_atom": 77, "cohesive_energy_eV_per_atom": 4.76, "band_gap_eV": 0.0, "states_at_fermi_level_per_eV_per_atom": 0.37, "unenhanced_sommerfeld_coefficient_mJ_per_K2_per_mol_of_atoms": 0.87, "density_g_per_cm3": 8.61, "volume_Å3_per_atom": 19.72, "magnetic_order": "none", "dimensions_of_bonding": 3, "is_polar": false, "nearest_neighbours_Å": {"Pd–P": 2.34, "Pd–As": 2.47, "La–Pd": 3.0}, "neighbours": {"La": "11 Pd at 3.00 to 3.41 Å and 2 As at 3.49 Å", "Pd1": "1 P at 2.41 Å, 1 As at 2.52 Å, 4 Pd (2 at 2.77 and 2 at 2.79 Å) and 3 La (2 at 3.00 and 1 at 3.15 Å)", "Pd2": "1 P at 2.39 Å, 1 As at 2.62 Å, 6 Pd (1 at 2.74, 3 at 2.77 and 2 at 2.79 Å) and 4 La (2 at 3.36 and 2 at 3.41 Å)", "Pd3": "1 P at 2.34 Å, 1 As at 2.47 Å, 2 Pd at 2.72 and 2.79 Å and 4 La (2 at 3.16 and 2 at 3.28 Å)", "As": "6 Pd (2 at 2.47, 2 at 2.52 and 2 at 2.62 Å) and 4 La at 3.49 Å", "P": "6 Pd (2 at 2.34, 2 at 2.39 and 2 at 2.41 Å)"}, "shortest_distances_of_other_pairs_Å": {"La–P": 3.57}, "lowest_mixture_of_other_formulas": [{"formula": "La2Pd8P", "space_group": "Amm2", "share_of_atoms": 0.383, "formation_energy_eV_per_atom": -0.81, "structure_is_from": "OQMD"}, {"formula": "LaPdAs", "space_group": "P6_3/mmc", "share_of_atoms": 0.3, "formation_energy_eV_per_atom": -1.398, "structure_is_from": "the Materials Project"}, {"formula": "La2Pd21P6", "space_group": "Fm-3m", "share_of_atoms": 0.252, "formation_energy_eV_per_atom": -0.677, "structure_is_from": "Alexandria"}, {"formula": "LaPd3P", "space_group": "Aea2", "share_of_atoms": 0.065, "formation_energy_eV_per_atom": -0.986, "structure_is_by_analogy": true}], "energy_above_that_mixture_meV_per_atom": 77}, "structure": {"origin_choice": 2, "cell": {"a": 5.51, "b": 8.813, "c": 8.122}, "sites": [["La", "4e", 0.25, 0.5063, 0.2335], ["Pd", "4e", 0.25, 0.5004, 0.6214], ["Pd", "4f", 0.001, 0.25, 0.498], ["Pd", "4f", 0.5035, 0.25, 0.0228], ["As", "2a", 0.25, 0.25, 0.7721], ["P", "2b", 0.25, 0.75, 0.7425]], "relaxed_in": "r²SCAN", "before_relaxation": {"source": "a calculated one from the Alexandria database", "space_group": "Pmmn", "origin_choice": 2, "cell": {"a": 5.559, "b": 8.856, "c": 8.157}, "sites": [["La", "4e", 0.25, 0.5063, 0.2344], ["Pd", "4e", 0.25, 0.5008, 0.6224], ["Pd", "4f", 0.001, 0.25, 0.4983], ["Pd", "4f", 0.5033, 0.25, 0.0226], ["As", "2a", 0.25, 0.25, 0.7722], ["P", "2b", 0.25, 0.75, 0.7433]]}}, "notes_on_the_results": {"notes": ["The formation energy is relative to double hcp La, fcc Pd (ferromagnetic in r²SCAN, unlike the real metal; the moments lower that metal by about 10 meV per Pd atom), black As (not its usual form) and black P (measured enthalpies usually start from red P or else from white P, which lies higher).", "No lower state came from starting with parallel spins."]}, "run_times": {"relaxation_and_ground_state": ["The learned potential PET-MAD, first guess at the structure, which DFT may not use (20 atoms): 9 s on 4 vCPUs (AMD EPYC).", "r²SCAN single point, 2 runs (20 atoms): 25 s (24 k-points, spin-polarised) and 27 s (90 k-points, light settings) on 4 vCPUs (Intel Xeon).", "r²SCAN single point, 3 runs (20 atoms): from 15 s (90 k-points, spin-polarised, light settings) to 20 s (250 k-points) on 16 vCPUs (Intel Xeon), summing to 51 s.", "r²SCAN relaxation, 2 runs (20 atoms): 21 s (250 k-points, 5 steps) and 30 s (120 k-points, 6 steps) on 16 vCPUs.", "r²SCAN single point with band energies (20 atoms, 120 k-points, bands at 135 k-points): 19 s on 16 vCPUs (AMD EPYC).", "Together these used 36 vCPU-minutes."]}}